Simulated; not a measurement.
{"formula": "CaInF5", "space_group": "C2/c", "property": "dielectric response", "method": {"name": "r²SCAN perturbation theory, at 0 K", "program": "dft", "known_error": "In our tests against measurements, in r²SCAN, electronic permittivities of main-group and closed-shell compounds were typically 4% too high (65 crystals), and static ones under 20 were 4% off (85, mostly measured at room temperature)."}, "notes": ["The indices and the reflectance, at normal incidence, hold well below the gap and above the vibrations, and the polarisability is by Clausius and Mossotti's relation. A single permittivity is a mean over directions, and the single index and the reflectance follow from the mean electronic permittivity. The principal indices are listed lowest first, and the birefringence is their spread.", "Tensors have x along a and y in the plane of a and b, and a Born tensor is that of the atom at its site's listed position, with a row for each direction of the field. An element's sites are numbered in the structure's order.", "The listed frequencies are harmonic, at Γ and transverse, with each degenerate set given once. Stability away from Γ wasn't calculated.", "The remaining notes are on the crystal's structure and ground state.", "The gap of a halide in r²SCAN is typically 25 to 35% too narrow, by our tests."], "values": {"static_permittivity": 7.0, "electronic_permittivity": 2.06, "ionic_permittivity": 4.94, "refractive_index": 1.43, "principal_refractive_indices": [1.425, 1.437, 1.441], "birefringence": 0.016, "reflectance_below_the_gap": 0.032, "electronic_polarisability_Å3_per_formula_unit": 7.03, "static_permittivity_tensor": [[5.51, 0, -1.78], [0, 7.11, 0], [-1.78, 0, 8.36]], "electronic_permittivity_tensor": [[2.07, 0, 0.02], [0, 2.07, 0], [0.02, 0, 2.04]], "born_charges_e": [{"site": "Ca", "mean": 2.42, "tensor": [[2.52, 0, 0.08], [0, 2.37, 0], [0.1, 0, 2.35]]}, {"site": "In", "mean": 3.09, "tensor": [[3.06, -0.15, 0.01], [-0.08, 3.12, 0.12], [-0.01, 0.19, 3.09]]}, {"site": "F1", "mean": -1.13, "tensor": [[-0.83, 0, 0.42], [0, -1.03, 0], [0.42, 0, -1.52]]}, {"site": "F2", "mean": -1.11, "tensor": [[-0.77, -0.11, 0.17], [-0.07, -1.5, 0.14], [0.17, 0.17, -1.04]]}, {"site": "F3", "mean": -1.08, "tensor": [[-1.6, -0.08, -0.42], [-0.05, -0.73, -0.02], [-0.42, -0.02, -0.92]]}], "infrared_active_frequencies_cm-1": [73, 97, 107, 127, 132, 135, 138, 170, 188, 193, 197, 217, 229, 262, 290, 329, 433, 448, 513, 530, 551], "permittivity_that_each_adds": [0.14, 0.08, 1.01, 0.95, 0.27, 0.01, 0.07, 0.27, 0.03, 0.13, 0.44, 0.59, 0.01, 0.22, 0.09, 0.07, 0.09, 0.18, 0.06, 0.24, 0.01], "other_optical_frequencies_cm-1": [47, 48, 69, 124, 156, 182, 185, 195, 206, 222, 246, 262, 287, 419, 423, 450, 549, 581], "highest_polar_longitudinal_frequency_cm-1": 627}, "structure": {"cell": {"a": 9.325, "b": 6.735, "c": 7.945, "beta": 115.2}, "sites": [["Ca", "4e", 0, 0.4613, 0.25], ["In", "4a", 0, 0, 0], ["F", "4e", 0, 0.1044, 0.25], ["F", "8f", 0.0122, 0.3052, 0.9661], ["F", "8f", 0.2397, 0.025, 0.6255]], "relaxed_in": "r²SCAN", "starting_structure": "a calculated one, made by putting other elements into a structure from the Materials Project or the Crystallography Open Database and relaxing it with the learned potential PET-OMat"}, "ground_state": {"method": "r²SCAN", "program": "dft", "energy_above_hull_meV_per_atom": 32, "magnetic_order": "none"}, "notes_on_the_results": {"notes": ["Of the 4.94 that the ions add to the mean permittivity, 1.01 comes from the vibration at 107 cm⁻¹ (kinetic energy 75% F and 24% Ca), 0.95 from that at 127 cm⁻¹ (83% F and 10% In) and 0.59 from that at 217 cm⁻¹ (53% F, 33% In and 14% Ca). The lowest vibration that adds 0.1 or more is at 73 cm⁻¹ (63% F and 37% In), and adds 0.14. The polar vibrations' mean frequency, weighted by what each adds and taken over inverse squares, is 142 cm⁻¹.", "The lowest optical vibration's kinetic energy is 100% F, and the highest one's 96% F.", "The structure's symmetry forbids piezoelectricity."]}, "run_times": {"this_property": ["r²SCAN DFPT Γ-point phonons, permittivity and Born charges with their ground state (14 atoms, 48 k-points, further k-points of its own for the field's response): 26 s on 16 vCPUs (AMD EPYC)."]}}